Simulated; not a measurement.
{"material": "RhSb on Si(001)", "family": "metallic compounds on silicon and germanium", "design": {"semiconductor": "Si", "face": "(001)", "contact": "RhSb"}, "name": "RhSb on Si(001)", "semiconductor": "Si", "semiconductor_face": "(001)", "contact": "RhSb", "contact_structure": "relaxed from COD 9009911", "contact_space_group": "Pnma", "spin": "none, so any magnetic order is left out", "terminating_element": null, "segregated_element": null, "method": "Periodic cells of alternating semiconductor and contact, each with two interfaces and its own orientation of the contact, which takes the strain. The learned potential PET-MAD chose each cell's endings and arrangement. Our DFT code then relaxed all but the semiconductor's middle in r²SCAN (PAW, 480 eV). A barrier joins r²SCAN's Fermi level to the bulk's HSE06 band edges through the electrostatic potential in that middle, with spin–orbit coupling in the valence edge. It and the interface energy are means of the cell's two interfaces. The interface energy is against the bulk semiconductor and the strained contact, whose strain energy is the learned potential's, at the chemical potentials given, which are in the middle of any range that is left free, and against the pure element for any added atoms. That with no reservoir has each cell at the potentials that favour it least, of those that the two crystals allow. A relaxation has settled once its forces are under 0.12 eV/Å and the next step promises under 0.03 eV, or once they are under 0.35 eV/Å and two steps have gained under 0.03 eV.", "check_against_measurements": {"summary": "This method failed its comparison with measurements on such contacts. Against published barriers of 12 compound contacts on Si and Ge, half of them sputtered nitrides and most with one reading, it was 0.30 eV off (root mean square). The difference between two contacts was 0.36 eV off, which is worse than the 0.26 eV of predicting none, and had the right sign in only 7 of 18 pairs that differ by 0.2 eV or more. Three of the nitrides, including the worst miss, had an amorphous layer at the interface, which the calculation lacks, but it fails without them too. SiGe and interface energies are unchecked. So these values are this method's, and aren't known to be a real contact's.", "properties": {}}, "notes": ["every interface is clean and at 0 K; the search lets the outer 3 to 4 Å of each crystal mix, which for a reactive metal can take up most or all of the contact, as that may be only 11 Å thick", "the search is short and can miss the lowest arrangement, and the barriers have no image lowering or band bending", "the k-mesh is shifted to leave out the zone's centre, so states at a band's very edge aren't sampled; a negative barrier means that the Fermi level lies in the band, and its size is rough", "VASP supplied the band edges' small steps from the k-mesh to the true extrema, and the spin–orbit shift"], "caution": "Some of these results are doubtful; see the notes after them.", "electron_barrier_eV": 0.59, "hole_barrier_eV": 0.53, "hse06_band_gap_eV": 1.12, "interface_energy_J_per_m2": 0.1, "interface_energy_with_no_reservoir_J_per_m2": 0.62, "values_are": "means over the cells", "cells_without_a_result": 0, "barrier_standard_error_eV": 0.1, "barrier_standard_error_is": "from the 0.14 eV by which such a contact's cells usually scatter", "chemical_potentials_against_the_elements_eV": {"Si": 0.0, "Rh": -0.52, "Sb": -0.52}, "cells": [{"contact_face": "(011)", "contact_strains_percent": [2.8, -3.8], "area_angstrom2": 88.8, "formula": "Rh44Sb32Si104", "electron_barrier_eV": 0.54, "hole_barrier_eV": 0.58, "interface_energy_J_per_m2": 0.15, "depth_of_the_deepest_atom_whose_bonding_differs_from_the_bulks_angstrom": 4.1, "k_mesh": [4, 2, 1], "largest_force_eV_per_angstrom": 0.099, "relaxation_settled": true, "thickest_mixed_layer_angstrom": 2.4, "contact_atoms": 76, "contact_atoms_over_3.6_angstrom_from_the_semiconductors": 41, "structure_from_the_learned_potential": {"lattice_angstrom": [[7.693, 0.0, 0.0], [0.0, 11.539, 0.0], [0.074, 1.888, 38.706]], "species": ["Sb", "Sb", "Sb", "Sb", "Sb", "Sb", "Sb", "Sb", "Rh", "Rh", "Rh", "Rh", "Rh", "Si", "Rh", "Si", "Si", "Si", "Rh", "Rh", "Rh", "Si", "Si", "Si", "Si", "Si", "Si", "Si", "Rh", "Si", "Si", "Si", "Si", "Si", "Si", "Si", "Si", "Si", "Si", "Si", "Si", "Si", "Si", "Si", "Si", "Si", "Si", "Si", "Si", "Si", "Si", "Si", "Si", "Si", "Si", "Si", "Si", "Si", "Si", "Si", "Si", "Si", "Si", "Si", "Si", "Si", "Si", "Si", "Si", "Si", "Si", "Si", "Si", "Si", "Si", "Si", "Si", "Si", "Si", "Si", "Si", "Si", "Si", "Si", "Si", "Si", "Si", "Si", "Si", "Si", "Si", "Si", "Si", "Si", "Si", "Si", "Si", "Si", "Si", "Si", "Si", "Si", "Si", "Si", "Si", "Si", "Si", "Si", "Si", "Si", "Si", "Si", "Si", "Rh", "Rh", "Si", "Si", "Si", "Si", "Si", "Si", "Si", "Si", "Si", "Rh", "Rh", "Rh", "Rh", "Rh", "Rh", "Rh", "Rh", "Sb", "Sb", "Sb", "Sb", "Sb", "Sb", "Sb", "Sb", "Rh", "Rh", "Rh", "Rh", "Rh", "Rh", "Rh", "Rh", "Sb", "Sb", "Sb", "Sb", "Sb", "Sb", "Sb", "Sb", "Rh", "Rh", "Rh", "Rh", "Rh", "Rh", "Rh", "Rh", "Sb", "Sb", "Sb", "Sb", "Sb", "Sb", "Sb", "Sb", "Rh", "Rh", "Rh", "Rh", "Rh", "Rh", "Rh", "Rh"], "cartesian_positions_angstrom": [[0.07, 6.539, -15.001], [3.912, 1.287, -14.98], [3.884, 6.951, -14.834], [0.036, 0.884, -14.885], [5.862, 3.787, -14.145], [5.546, 9.575, -13.912], [2.038, 3.905, -13.779], [1.93, 9.702, -13.581], [7.556, 5.368, -12.575], [4.374, 5.349, -12.443], [4.249, 2.38, -12.53], [7.456, 2.35, -12.516], [3.637, 8.017, -12.148], [2.082, 6.25, -12.119], [0.44, 11.265, -11.873], [2.019, 1.486, -12.123], [5.839, 0.516, -11.975], [5.945, 7.198, -11.986], [3.574, 11.274, -11.822], [0.49, 8.008, -11.815], [5.872, 9.618, -11.37], [6.19, 3.91, -11.346], [3.743, 9.529, -10.259], [3.888, 6.251, -10.275], [0.103, 6.211, -10.287], [0.24, 9.657, -10.165], [0.065, 1.492, -10.266], [3.858, 1.554, -10.243], [4.704, 3.886, -9.726], [5.842, 5.941, -8.949], [1.983, 5.843, -8.919], [5.81, 9.615, -8.878], [5.824, 1.799, -8.919], [1.949, 1.871, -8.899], [2.014, 9.601, -8.694], [1.942, 3.858, -7.592], [5.748, 3.852, -7.552], [5.781, 7.741, -7.466], [5.762, 11.502, -7.474], [1.934, 7.662, -7.421], [1.942, 0.024, -7.436], [3.86, 0.006, -6.098], [3.839, 3.847, -6.15], [3.864, 7.688, -6.102], [-0.005, -0.001, -6.114], [0.013, 3.856, -6.19], [-0.002, 7.69, -6.099], [3.846, 1.923, -4.76], [3.846, 5.77, -4.76], [3.846, 9.616, -4.76], [0.0, 1.923, -4.76], [0.0, 5.77, -4.76], [0.0, 9.616, -4.76], [5.77, 9.616, -3.4], [5.77, 1.923, -3.4], [5.77, 5.77, -3.4], [1.923, 9.616, -3.4], [1.923, 1.923, -3.4], [1.923, 5.77, -3.4], [5.77, 11.539, -2.04], [5.77, 3.846, -2.04], [5.77, 7.693, -2.04], [1.923, 11.539, -2.04], [1.923, 3.846, -2.04], [1.923, 7.693, -2.04], [0.0, 7.693, -0.68], [0.0, 0.0, -0.68], [0.0, 3.846, -0.68], [3.846, 7.693, -0.68], [3.846, 0.0, -0.68], [3.846, 3.846, -0.68], [0.0, 9.616, 0.68], [0.0, 1.923, 0.68], [0.0, 5.77, 0.68], [3.846, 9.616, 0.68], [3.846, 1.923, 0.68], [3.846, 5.77, 0.68], [1.923, 5.77, 2.04], [1.923, 9.616, 2.04], [1.923, 1.923, 2.04], [5.77, 5.77, 2.04], [5.77, 9.616, 2.04], [5.77, 1.923, 2.04], [1.923, 7.693, 3.4], [1.923, 11.539, 3.4], [1.923, 3.846, 3.4], [5.77, 7.693, 3.4], [5.77, 11.539, 3.4], [5.77, 3.846, 3.4], [3.846, 3.846, 4.76], [3.846, 7.693, 4.76], [3.846, 0.0, 4.76], [0.0, 3.846, 4.76], [0.0, 7.693, 4.76], [0.0, 0.0, 4.76], [3.833, 5.763, 6.205], [3.832, 9.607, 6.122], [3.837, 1.931, 6.071], [7.719, 5.76, 6.173], [7.671, 9.613, 6.112], [7.714, 1.933, 6.071], [5.778, 2.057, 7.364], [1.928, 1.922, 7.411], [1.894, 9.613, 7.452], [5.758, 9.562, 7.481], [5.808, 5.692, 7.591], [1.916, 5.743, 7.636], [5.703, 0.134, 8.603], [1.879, 0.018, 8.758], [1.916, 3.696, 8.914], [1.809, 7.783, 8.906], [5.579, 7.594, 8.991], [5.715, 3.73, 9.019], [6.954, 5.838, 9.916], [5.809, 9.734, 9.969], [7.55, 0.042, 10.066], [3.877, 0.095, 10.085], [0.009, 3.29, 10.239], [3.675, 8.18, 10.27], [3.775, 3.311, 10.342], [7.656, 8.208, 10.334], [1.843, 0.259, 11.534], [5.597, 5.616, 11.736], [1.804, 6.024, 11.943], [3.466, 9.995, 11.806], [7.593, 1.551, 11.894], [3.76, 1.541, 11.985], [0.222, 10.049, 11.954], [0.05, 4.452, 12.305], [3.851, 7.144, 12.382], [3.588, 4.433, 12.405], [7.429, 7.171, 12.467], [5.646, 9.08, 13.142], [5.7, 2.966, 13.39], [1.795, 2.753, 13.43], [1.832, 8.585, 13.502], [3.796, 0.24, 14.413], [7.653, 11.4, 14.376], [7.631, 5.552, 14.739], [3.791, 6.054, 14.778], [2.064, 10.139, 15.629], [2.109, 4.3, 15.713], [5.953, 7.304, 15.689], [5.927, 1.485, 15.632], [5.498, 4.357, 15.892], [5.557, 10.181, 15.585], [1.644, 7.233, 15.977], [1.656, 1.431, 15.737], [3.836, 8.561, 16.877], [3.805, 2.585, 16.852], [7.635, 9.024, 16.852], [7.653, 3.092, 16.915], [1.95, 5.549, 18.044], [1.955, 11.381, 17.97], [5.806, 6.027, 17.996], [5.803, 0.15, 17.931], [4.024, 10.097, 19.094], [4.092, 4.293, 18.984], [0.244, 7.312, 18.972], [0.208, 1.484, 19.067], [7.542, 4.372, 19.281], [7.587, 10.195, 19.271], [3.686, 7.224, 19.224], [3.726, 1.398, 19.216], [5.82, 8.551, 20.264], [5.813, 2.621, 20.273], [1.97, 8.912, 20.358], [1.983, 3.009, 20.343], [3.96, 5.548, 21.336], [3.932, 11.378, 21.473], [0.159, 6.094, 21.349], [0.123, 0.25, 21.488], [6.086, 10.101, 22.597], [6.162, 4.337, 22.25], [2.284, 7.279, 22.459], [2.2, 1.476, 22.722], [1.863, 4.378, 22.559], [1.861, 10.177, 22.74], [5.654, 7.248, 22.498], [5.697, 1.468, 22.719]]}, "structure_relaxed_in_r2scan": {"lattice_angstrom": [[7.693, 0.0, 0.0], [0.0, 11.539, 0.0], [0.013, 1.851, 38.639]], "species": ["Sb", "Sb", "Sb", "Sb", "Sb", "Sb", "Sb", "Sb", "Rh", "Rh", "Rh", "Rh", "Rh", "Si", "Rh", "Si", "Si", "Si", "Rh", "Rh", "Rh", "Si", "Si", "Si", "Si", "Si", "Si", "Si", "Rh", "Si", "Si", "Si", "Si", "Si", "Si", "Si", "Si", "Si", "Si", "Si", "Si", "Si", "Si", "Si", "Si", "Si", "Si", "Si", "Si", "Si", "Si", "Si", "Si", "Si", "Si", "Si", "Si", "Si", "Si", "Si", "Si", "Si", "Si", "Si", "Si", "Si", "Si", "Si", "Si", "Si", "Si", "Si", "Si", "Si", "Si", "Si", "Si", "Si", "Si", "Si", "Si", "Si", "Si", "Si", "Si", "Si", "Si", "Si", "Si", "Si", "Si", "Si", "Si", "Si", "Si", "Si", "Si", "Si", "Si", "Si", "Si", "Si", "Si", "Si", "Si", "Si", "Si", "Si", "Si", "Si", "Si", "Si", "Si", "Rh", "Rh", "Si", "Si", "Si", "Si", "Si", "Si", "Si", "Si", "Si", "Rh", "Rh", "Rh", "Rh", "Rh", "Rh", "Rh", "Rh", "Sb", "Sb", "Sb", "Sb", "Sb", "Sb", "Sb", "Sb", "Rh", "Rh", "Rh", "Rh", "Rh", "Rh", "Rh", "Rh", "Sb", "Sb", "Sb", "Sb", "Sb", "Sb", "Sb", "Sb", "Rh", "Rh", "Rh", "Rh", "Rh", "Rh", "Rh", "Rh", "Sb", "Sb", "Sb", "Sb", "Sb", "Sb", "Sb", "Sb", "Rh", "Rh", "Rh", "Rh", "Rh", "Rh", "Rh", "Rh"], "cartesian_positions_angstrom": [[-0.018, 6.601, -14.982], [3.848, 1.304, -14.997], [3.812, 6.965, -14.831], [-0.026, 0.898, -14.894], [5.822, 3.808, -14.148], [5.38, 9.667, -13.887], [1.998, 3.908, -13.765], [1.881, 9.714, -13.498], [7.533, 5.33, -12.615], [4.408, 5.315, -12.392], [4.16, 2.438, -12.552], [7.444, 2.379, -12.544], [3.619, 7.948, -12.199], [2.058, 6.199, -12.075], [0.314, 11.316, -11.834], [1.976, 1.487, -12.06], [5.805, 0.529, -12.041], [5.936, 7.189, -12.033], [3.605, 11.319, -11.849], [0.421, 7.932, -11.787], [5.831, 9.575, -11.411], [6.165, 3.908, -11.314], [3.743, 9.528, -10.283], [3.87, 6.282, -10.274], [0.077, 6.14, -10.29], [0.174, 9.635, -10.157], [0.041, 1.54, -10.269], [3.863, 1.548, -10.269], [4.66, 3.89, -9.678], [5.824, 5.919, -8.945], [1.966, 5.823, -8.909], [5.784, 9.598, -8.876], [5.824, 1.83, -8.901], [1.951, 1.883, -8.9], [1.987, 9.596, -8.749], [1.957, 3.849, -7.578], [5.741, 3.842, -7.526], [5.768, 7.726, -7.464], [5.755, 11.499, -7.488], [1.919, 7.676, -7.435], [1.944, 0.004, -7.456], [3.856, 0.006, -6.105], [3.838, 3.846, -6.13], [3.85, 7.684, -6.107], [-0.005, -0.001, -6.127], [0.019, 3.859, -6.188], [-0.009, 7.689, -6.102], [3.846, 1.923, -4.76], [3.846, 5.77, -4.76], [3.846, 9.616, -4.76], [0.0, 1.923, -4.76], [0.0, 5.77, -4.76], [0.0, 9.616, -4.76], [5.77, 9.616, -3.4], [5.77, 1.923, -3.4], [5.77, 5.77, -3.4], [1.923, 9.616, -3.4], [1.923, 1.923, -3.4], [1.923, 5.77, -3.4], [5.77, 11.539, -2.04], [5.77, 3.846, -2.04], [5.77, 7.693, -2.04], [1.923, 11.539, -2.04], [1.923, 3.846, -2.04], [1.923, 7.693, -2.04], [0.0, 7.693, -0.68], [0.0, 0.0, -0.68], [0.0, 3.846, -0.68], [3.846, 7.693, -0.68], [3.846, 0.0, -0.68], [3.846, 3.846, -0.68], [0.0, 9.616, 0.68], [0.0, 1.923, 0.68], [0.0, 5.77, 0.68], [3.846, 9.616, 0.68], [3.846, 1.923, 0.68], [3.846, 5.77, 0.68], [1.923, 5.77, 2.04], [1.923, 9.616, 2.04], [1.923, 1.923, 2.04], [5.77, 5.77, 2.04], [5.77, 9.616, 2.04], [5.77, 1.923, 2.04], [1.923, 7.693, 3.4], [1.923, 11.539, 3.4], [1.923, 3.846, 3.4], [5.77, 7.693, 3.4], [5.77, 11.539, 3.4], [5.77, 3.846, 3.4], [3.846, 3.846, 4.76], [3.846, 7.693, 4.76], [3.846, 0.0, 4.76], [0.0, 3.846, 4.76], [0.0, 7.693, 4.76], [0.0, 0.0, 4.76], [3.827, 5.759, 6.202], [3.84, 9.605, 6.121], [3.843, 1.93, 6.072], [7.728, 5.761, 6.177], [7.684, 9.613, 6.119], [7.724, 1.937, 6.082], [5.782, 2.109, 7.366], [1.943, 1.914, 7.43], [1.91, 9.602, 7.457], [5.764, 9.59, 7.468], [5.8, 5.732, 7.574], [1.92, 5.753, 7.644], [5.69, 0.156, 8.536], [1.885, 0.001, 8.77], [1.93, 3.713, 8.909], [1.817, 7.779, 8.925], [5.553, 7.572, 9.002], [5.71, 3.758, 9.033], [6.943, 5.79, 9.9], [5.78, 9.736, 9.905], [7.519, 0.004, 10.03], [3.927, 0.038, 10.085], [0.016, 3.289, 10.205], [3.681, 8.201, 10.266], [3.773, 3.3, 10.34], [7.627, 8.234, 10.288], [1.851, 0.244, 11.402], [5.611, 5.568, 11.735], [1.835, 6.058, 11.861], [3.486, 9.981, 11.858], [7.606, 1.568, 11.827], [3.785, 1.535, 11.942], [0.204, 10.048, 11.968], [0.151, 4.439, 12.305], [3.904, 7.128, 12.376], [3.584, 4.412, 12.422], [7.405, 7.151, 12.409], [5.661, 9.113, 13.087], [5.739, 2.925, 13.342], [1.806, 2.684, 13.38], [1.834, 8.556, 13.45], [3.799, 0.188, 14.353], [7.641, 11.433, 14.332], [7.645, 5.536, 14.7], [3.784, 6.047, 14.76], [2.064, 10.118, 15.587], [2.093, 4.297, 15.692], [5.948, 7.241, 15.676], [5.904, 1.467, 15.616], [5.5, 4.333, 15.838], [5.532, 10.132, 15.565], [1.626, 7.226, 15.941], [1.653, 1.434, 15.716], [3.818, 8.547, 16.842], [3.793, 2.559, 16.804], [7.618, 9.027, 16.788], [7.638, 3.074, 16.876], [1.908, 5.533, 18.015], [1.896, 11.386, 17.911], [5.766, 6.002, 17.972], [5.738, 0.107, 17.898], [3.94, 10.091, 19.045], [4.041, 4.287, 18.935], [0.187, 7.284, 18.919], [0.111, 1.453, 19.019], [7.5, 4.342, 19.244], [7.549, 10.167, 19.195], [3.66, 7.218, 19.203], [3.673, 1.388, 19.172], [5.76, 8.585, 20.229], [5.744, 2.607, 20.23], [1.901, 8.877, 20.321], [1.904, 2.932, 20.294], [3.829, 5.506, 21.288], [3.81, 11.36, 21.436], [0.051, 6.109, 21.309], [-0.003, 0.213, 21.452], [5.909, 10.079, 22.589], [6.071, 4.336, 22.193], [2.155, 7.256, 22.432], [2.074, 1.461, 22.66], [1.726, 4.348, 22.47], [1.741, 10.145, 22.664], [5.499, 7.213, 22.418], [5.579, 1.476, 22.639]]}}, {"contact_face": "(001)", "contact_strains_percent": [-0.9, -3.8], "area_angstrom2": 88.8, "formula": "Rh42Sb32Si104", "electron_barrier_eV": 0.64, "hole_barrier_eV": 0.48, "interface_energy_J_per_m2": 0.05, "rough_electron_barriers_at_the_semiconductors_upper_and_lower_faces_from_the_field_in_its_middle_eV": [0.53, 0.74], "k_mesh": [4, 2, 1], "largest_force_eV_per_angstrom": 0.091, "relaxation_settled": true, "thickest_mixed_layer_angstrom": 2.2, "contact_atoms": 74, "contact_atoms_over_3.6_angstrom_from_the_semiconductors": 44, "structure_from_the_learned_potential": {"lattice_angstrom": [[7.693, 0.0, 0.0], [0.0, 11.539, 0.0], [-0.164, 1.432, 38.449]], "species": ["Sb", "Sb", "Sb", "Sb", "Sb", "Sb", "Sb", "Sb", "Rh", "Rh", "Rh", "Rh", "Rh", "Si", "Si", "Rh", "Rh", "Si", "Si", "Rh", "Si", "Rh", "Si", "Si", "Si", "Si", "Si", "Si", "Si", "Si", "Si", "Si", "Si", "Si", "Si", "Si", "Si", "Si", "Si", "Si", "Si", "Si", "Si", "Si", "Si", "Si", "Si", "Si", "Si", "Si", "Si", "Si", "Si", "Si", "Si", "Si", "Si", "Si", "Si", "Si", "Si", "Si", "Si", "Si", "Si", "Si", "Si", "Si", "Si", "Si", "Si", "Si", "Si", "Si", "Si", "Si", "Si", "Si", "Si", "Si", "Si", "Si", "Si", "Si", "Si", "Si", "Si", "Si", "Si", "Si", "Si", "Si", "Si", "Si", "Si", "Si", "Si", "Si", "Si", "Si", "Si", "Si", "Si", "Si", "Si", "Si", "Si", "Si", "Si", "Si", "Si", "Rh", "Si", "Si", "Si", "Si", "Si", "Si", "Si", "Rh", "Rh", "Si", "Si", "Si", "Rh", "Rh", "Rh", "Rh", "Rh", "Rh", "Sb", "Sb", "Sb", "Sb", "Sb", "Sb", "Sb", "Sb", "Rh", "Rh", "Rh", "Rh", "Rh", "Rh", "Rh", "Rh", "Sb", "Sb", "Sb", "Sb", "Sb", "Sb", "Sb", "Sb", "Rh", "Rh", "Rh", "Rh", "Rh", "Rh", "Rh", "Rh", "Sb", "Sb", "Sb", "Sb", "Sb", "Sb", "Sb", "Sb", "Rh", "Rh", "Rh", "Rh", "Rh", "Rh", "Rh", "Rh"], "cartesian_positions_angstrom": [[3.788, 8.154, -14.843], [7.606, 7.998, -14.794], [7.617, 2.086, -14.694], [3.769, 2.203, -14.656], [5.717, 4.63, -13.768], [1.773, 4.603, -13.613], [1.89, 10.862, -13.255], [5.731, 10.947, -13.255], [3.524, 6.381, -12.826], [7.599, 9.117, -12.424], [7.557, 3.422, -12.392], [3.885, 9.12, -12.345], [3.815, 3.547, -12.308], [1.899, 7.773, -11.906], [5.741, 7.71, -11.84], [1.87, 1.344, -11.352], [5.758, 1.342, -11.303], [7.67, 11.428, -11.276], [3.812, 11.502, -11.28], [5.693, 5.487, -11.292], [3.505, 5.269, -10.64], [0.161, 7.076, -10.554], [0.042, 4.749, -10.405], [3.81, 2.387, -10.301], [7.683, 2.374, -10.224], [3.863, 9.59, -10.015], [0.028, 9.448, -9.977], [1.833, 5.866, -9.078], [5.843, 5.766, -8.959], [5.736, 1.917, -8.885], [1.934, 1.928, -8.886], [5.778, 9.597, -8.71], [1.958, 9.621, -8.703], [1.886, 3.928, -7.59], [5.758, 3.872, -7.54], [5.777, 7.624, -7.478], [1.955, 7.652, -7.464], [5.767, 0.034, -7.455], [1.942, 0.054, -7.45], [3.854, 0.018, -6.097], [3.816, 3.868, -6.171], [3.867, 7.662, -6.106], [0.006, 0.019, -6.111], [-0.007, 3.852, -6.156], [0.014, 7.664, -6.123], [3.846, 1.923, -4.76], [3.846, 5.77, -4.76], [3.846, 9.616, -4.76], [0.0, 1.923, -4.76], [0.0, 5.77, -4.76], [0.0, 9.616, -4.76], [5.77, 9.616, -3.4], [5.77, 1.923, -3.4], [5.77, 5.77, -3.4], [1.923, 9.616, -3.4], [1.923, 1.923, -3.4], [1.923, 5.77, -3.4], [5.77, 11.539, -2.04], [5.77, 3.846, -2.04], [5.77, 7.693, -2.04], [1.923, 11.539, -2.04], [1.923, 3.846, -2.04], [1.923, 7.693, -2.04], [0.0, 7.693, -0.68], [0.0, 0.0, -0.68], [0.0, 3.846, -0.68], [3.846, 7.693, -0.68], [3.846, 0.0, -0.68], [3.846, 3.846, -0.68], [0.0, 9.616, 0.68], [0.0, 1.923, 0.68], [0.0, 5.77, 0.68], [3.846, 9.616, 0.68], [3.846, 1.923, 0.68], [3.846, 5.77, 0.68], [1.923, 5.77, 2.04], [1.923, 9.616, 2.04], [1.923, 1.923, 2.04], [5.77, 5.77, 2.04], [5.77, 9.616, 2.04], [5.77, 1.923, 2.04], [1.923, 7.693, 3.4], [1.923, 11.539, 3.4], [1.923, 3.846, 3.4], [5.77, 7.693, 3.4], [5.77, 11.539, 3.4], [5.77, 3.846, 3.4], [3.846, 3.846, 4.76], [3.846, 7.693, 4.76], [3.846, 0.0, 4.76], [0.0, 3.846, 4.76], [0.0, 7.693, 4.76], [0.0, 0.0, 4.76], [3.816, 5.742, 6.11], [3.84, 9.636, 6.124], [3.835, 1.935, 6.13], [7.74, 5.749, 6.128], [7.704, 9.628, 6.105], [7.658, 1.923, 6.173], [5.765, 5.678, 7.388], [5.788, 9.537, 7.44], [1.914, 9.664, 7.482], [1.92, 1.961, 7.503], [5.712, 2.074, 7.528], [1.951, 5.718, 7.554], [5.85, 7.554, 8.711], [2.086, 7.726, 8.786], [1.949, 0.046, 8.875], [1.846, 3.793, 8.973], [5.677, 4.006, 9.012], [5.859, 10.886, 9.344], [5.55, 1.682, 9.876], [0.114, 7.768, 9.995], [4.024, 7.991, 10.103], [0.02, 0.791, 10.068], [3.75, 3.628, 10.38], [7.582, 3.696, 10.385], [3.711, 0.098, 10.477], [7.502, 9.844, 10.979], [5.085, 9.803, 11.338], [1.575, 11.38, 11.428], [1.661, 6.479, 11.936], [5.531, 5.882, 12.034], [5.602, 0.42, 12.107], [3.778, 1.904, 12.145], [7.332, 1.98, 12.173], [7.283, 7.662, 12.355], [3.773, 7.5, 12.383], [3.427, 4.806, 12.417], [7.659, 4.868, 12.463], [1.785, 9.309, 13.126], [5.523, 3.394, 13.58], [1.715, 3.036, 13.469], [5.502, 8.948, 13.781], [3.633, 0.67, 14.6], [7.431, 0.67, 14.6], [7.474, 6.518, 14.794], [3.586, 6.464, 14.838], [5.534, 10.647, 15.679], [5.546, 4.866, 15.77], [1.688, 10.586, 15.486], [1.662, 4.76, 15.547], [5.528, 7.714, 16.288], [5.525, 1.946, 16.09], [1.676, 7.635, 16.281], [1.69, 1.912, 16.026], [3.564, 9.386, 16.938], [3.587, 3.554, 16.942], [7.497, 9.392, 16.951], [7.473, 3.538, 16.966], [5.538, 0.25, 18.104], [5.544, 5.942, 18.19], [1.682, 0.232, 18.034], [1.674, 5.904, 18.12], [3.597, 1.879, 18.934], [3.593, 7.631, 18.883], [7.466, 1.882, 18.968], [7.465, 7.642, 18.906], [3.589, 10.549, 19.437], [3.594, 4.741, 19.514], [7.478, 10.556, 19.456], [7.475, 4.749, 19.563], [5.523, 8.858, 20.214], [5.524, 3.076, 20.334], [1.691, 8.837, 20.266], [1.696, 3.068, 20.369], [3.608, 0.677, 21.469], [3.593, 6.472, 21.455], [7.462, 0.728, 21.503], [7.472, 6.529, 21.485], [5.574, 10.562, 22.067], [5.554, 4.836, 22.245], [1.654, 10.558, 22.104], [1.667, 4.828, 22.298], [5.491, 7.768, 22.738], [5.497, 1.966, 22.803], [1.717, 7.753, 22.836], [1.728, 1.954, 22.83]]}, "structure_relaxed_in_r2scan": {"lattice_angstrom": [[7.693, 0.0, 0.0], [0.0, 11.539, 0.0], [-0.16, 1.393, 38.4]], "species": ["Sb", "Sb", "Sb", "Sb", "Sb", "Sb", "Sb", "Sb", "Rh", "Rh", "Rh", "Rh", "Rh", "Si", "Si", "Rh", "Rh", "Si", "Si", "Rh", "Si", "Rh", "Si", "Si", "Si", "Si", "Si", "Si", "Si", "Si", "Si", "Si", "Si", "Si", "Si", "Si", "Si", "Si", "Si", "Si", "Si", "Si", "Si", "Si", "Si", "Si", "Si", "Si", "Si", "Si", "Si", "Si", "Si", "Si", "Si", "Si", "Si", "Si", "Si", "Si", "Si", "Si", "Si", "Si", "Si", "Si", "Si", "Si", "Si", "Si", "Si", "Si", "Si", "Si", "Si", "Si", "Si", "Si", "Si", "Si", "Si", "Si", "Si", "Si", "Si", "Si", "Si", "Si", "Si", "Si", "Si", "Si", "Si", "Si", "Si", "Si", "Si", "Si", "Si", "Si", "Si", "Si", "Si", "Si", "Si", "Si", "Si", "Si", "Si", "Si", "Si", "Rh", "Si", "Si", "Si", "Si", "Si", "Si", "Si", "Rh", "Rh", "Si", "Si", "Si", "Rh", "Rh", "Rh", "Rh", "Rh", "Rh", "Sb", "Sb", "Sb", "Sb", "Sb", "Sb", "Sb", "Sb", "Rh", "Rh", "Rh", "Rh", "Rh", "Rh", "Rh", "Rh", "Sb", "Sb", "Sb", "Sb", "Sb", "Sb", "Sb", "Sb", "Rh", "Rh", "Rh", "Rh", "Rh", "Rh", "Rh", "Rh", "Sb", "Sb", "Sb", "Sb", "Sb", "Sb", "Sb", "Sb", "Rh", "Rh", "Rh", "Rh", "Rh", "Rh", "Rh", "Rh"], "cartesian_positions_angstrom": [[3.808, 8.201, -14.843], [7.622, 8.039, -14.778], [7.621, 2.145, -14.653], [3.794, 2.258, -14.635], [5.716, 4.666, -13.726], [1.761, 4.65, -13.574], [1.922, 10.898, -13.228], [5.753, 10.954, -13.238], [3.567, 6.401, -12.914], [7.657, 9.152, -12.409], [7.555, 3.486, -12.339], [3.914, 9.131, -12.368], [3.794, 3.614, -12.241], [1.971, 7.818, -11.887], [5.789, 7.816, -11.808], [1.848, 1.406, -11.316], [5.807, 1.386, -11.3], [7.681, 11.425, -11.22], [3.831, 11.5, -11.26], [5.701, 5.594, -11.282], [3.525, 5.378, -10.663], [0.25, 7.069, -10.59], [-0.021, 4.778, -10.263], [3.827, 2.35, -10.304], [7.682, 2.419, -10.125], [3.88, 9.574, -10.024], [0.046, 9.414, -9.968], [1.883, 5.925, -9.075], [5.78, 5.709, -8.92], [5.724, 1.858, -8.875], [1.945, 1.916, -8.872], [5.789, 9.583, -8.706], [1.974, 9.638, -8.703], [1.892, 3.948, -7.616], [5.72, 3.822, -7.528], [5.788, 7.606, -7.477], [1.973, 7.673, -7.455], [5.766, 0.002, -7.435], [1.954, 0.053, -7.434], [3.857, 0.013, -6.083], [3.795, 3.859, -6.162], [3.88, 7.67, -6.099], [0.012, 0.016, -6.106], [-0.011, 3.849, -6.177], [0.023, 7.665, -6.122], [3.846, 1.923, -4.76], [3.846, 5.77, -4.76], [3.846, 9.616, -4.76], [0.0, 1.923, -4.76], [0.0, 5.77, -4.76], [0.0, 9.616, -4.76], [5.77, 9.616, -3.4], [5.77, 1.923, -3.4], [5.77, 5.77, -3.4], [1.923, 9.616, -3.4], [1.923, 1.923, -3.4], [1.923, 5.77, -3.4], [5.77, 11.539, -2.04], [5.77, 3.846, -2.04], [5.77, 7.693, -2.04], [1.923, 11.539, -2.04], [1.923, 3.846, -2.04], [1.923, 7.693, -2.04], [0.0, 7.693, -0.68], [0.0, 0.0, -0.68], [0.0, 3.846, -0.68], [3.846, 7.693, -0.68], [3.846, 0.0, -0.68], [3.846, 3.846, -0.68], [0.0, 9.616, 0.68], [0.0, 1.923, 0.68], [0.0, 5.77, 0.68], [3.846, 9.616, 0.68], [3.846, 1.923, 0.68], [3.846, 5.77, 0.68], [1.923, 5.77, 2.04], [1.923, 9.616, 2.04], [1.923, 1.923, 2.04], [5.77, 5.77, 2.04], [5.77, 9.616, 2.04], [5.77, 1.923, 2.04], [1.923, 7.693, 3.4], [1.923, 11.539, 3.4], [1.923, 3.846, 3.4], [5.77, 7.693, 3.4], [5.77, 11.539, 3.4], [5.77, 3.846, 3.4], [3.846, 3.846, 4.76], [3.846, 7.693, 4.76], [3.846, 0.0, 4.76], [0.0, 3.846, 4.76], [0.0, 7.693, 4.76], [0.0, 0.0, 4.76], [3.815, 5.743, 6.114], [3.842, 9.638, 6.124], [3.848, 1.936, 6.132], [7.746, 5.746, 6.13], [7.71, 9.628, 6.103], [7.669, 1.926, 6.168], [5.771, 5.686, 7.392], [5.793, 9.551, 7.443], [1.916, 9.679, 7.478], [1.931, 1.969, 7.485], [5.729, 2.072, 7.534], [1.951, 5.73, 7.562], [5.831, 7.568, 8.71], [2.066, 7.743, 8.786], [1.908, 0.065, 8.855], [1.87, 3.802, 8.979], [5.703, 4.03, 9.045], [5.851, 10.898, 9.364], [5.551, 1.696, 9.868], [0.093, 7.819, 10.002], [3.997, 8.022, 10.097], [0.012, 0.75, 10.084], [3.767, 3.64, 10.397], [7.616, 3.692, 10.401], [3.659, 0.176, 10.427], [7.483, 9.875, 11.0], [4.966, 9.855, 11.318], [1.584, 11.406, 11.508], [1.706, 6.498, 11.904], [5.578, 5.889, 12.028], [5.603, 0.432, 12.064], [3.808, 1.936, 12.163], [7.319, 2.01, 12.182], [7.336, 7.614, 12.378], [3.832, 7.499, 12.392], [3.444, 4.8, 12.426], [7.726, 4.848, 12.482], [1.791, 9.31, 13.152], [5.554, 3.422, 13.571], [1.735, 3.003, 13.479], [5.545, 8.99, 13.746], [3.669, 0.683, 14.629], [7.449, 0.69, 14.617], [7.495, 6.533, 14.818], [3.624, 6.499, 14.84], [5.564, 10.651, 15.66], [5.57, 4.847, 15.74], [1.72, 10.608, 15.496], [1.702, 4.775, 15.556], [5.552, 7.688, 16.33], [5.559, 1.932, 16.17], [1.713, 7.63, 16.294], [1.717, 1.918, 16.069], [3.596, 9.4, 16.93], [3.615, 3.558, 16.939], [7.521, 9.386, 16.933], [7.502, 3.549, 16.956], [5.56, 0.208, 18.12], [5.564, 5.895, 18.182], [1.703, 0.2, 18.044], [1.697, 5.883, 18.128], [3.614, 1.87, 18.908], [3.623, 7.618, 18.838], [7.496, 1.874, 18.939], [7.48, 7.627, 18.875], [3.608, 10.539, 19.464], [3.621, 4.729, 19.522], [7.498, 10.543, 19.489], [7.491, 4.739, 19.573], [5.542, 8.818, 20.199], [5.547, 3.036, 20.317], [1.716, 8.798, 20.245], [1.716, 3.044, 20.362], [3.622, 0.687, 21.472], [3.612, 6.469, 21.446], [7.49, 0.726, 21.508], [7.488, 6.526, 21.472], [5.594, 10.554, 22.032], [5.577, 4.819, 22.189], [1.676, 10.543, 22.068], [1.681, 4.828, 22.269], [5.516, 7.756, 22.713], [5.52, 1.959, 22.803], [1.724, 7.732, 22.803], [1.744, 1.961, 22.842]]}}], "notes_on_the_results": {"notes": ["in all of its cells the two crystals have mixed, so the interface isn't abrupt: the barrier there is that of the mixed layer found, and not of the contact's own crystal and face, and the interface energy includes the heat of that reaction, as far as this thin cell and short search let it go", "the search could add or remove atoms at the chemical potentials given, as if from a reservoir, and the interface energy includes what that gained; had the two crystals been their only source, with pure elements left over, the same cells would give 0.62 J/m², or less if those elements reacted in turn"]}, "run_times": ["structure search with the learned potential PET-MAD, 3 runs (138 to 180 atoms): 485 to 1,000 s each on 16 vCPUs (AMD EPYC, Intel Xeon).", "r²SCAN relaxation in our DFT code, 2 runs (178 to 180 atoms): 276 to 461 s each on 16 vCPUs (AMD EPYC).", "r²SCAN single point in our DFT code (180 atoms): 775 s on 16 vCPUs (AMD EPYC).", "r²SCAN single point in our DFT code (178 atoms): 120 s on 16 vCPUs (AMD EPYC)."]}